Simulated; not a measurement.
{"formula": "HgCdTe2", "space_group": "Pmn2_1", "property": "infrared spectrum", "method": {"name": "r²SCAN+rVV10, from the harmonic vibrations at Γ and the Born charges, with the response to a field in r²SCAN", "program": "dft", "known_error": "In our tests of r²SCAN on 200 measured infrared and Raman lines of 41 crystals, half of the frequencies were within 1.6% and nine in ten within 7%, soft ones worst, but no intensity was compared with a measurement."}, "notes": ["By symmetry, the optical modes are 4A2, seen in Raman spectra alone; and 7A1 + 3B1 + 7B2, seen in both Raman and infrared spectra.", "Only a few kinds of bond are examined in naming a mode's motion, so it may also stretch others.", "The lines are at their harmonic, transverse frequencies. Stability away from Γ wasn't calculated. Intensities are areas, averaged over directions and for a mole of the formula as it's written. A relative one has the largest as 100, and is null where symmetry forbids the line. Brackets give the direction of the field that is absorbed. Only the main shares of the kinetic energy are given.", "The remaining notes are on the crystal's structure and ground state.", "The ground state's two gaps alone don't show whether spin–orbit coupling has inverted the bands.", "With spin–orbit coupling a gap in r²SCAN+rVV10 is usually too narrow, unless the bands are inverted, so it needn't be nearer the real one than the gap without."], "caution": "Some of these results are doubtful; see the notes after them.", "structure": {"cell": {"a": 4.604, "b": 7.965, "c": 7.568}, "sites": [["Hg", "2a", 0, 0.0829, 0], ["Cd", "2a", 0, 0.4177, 0.4997], ["Te", "2a", 0, 0.0841, 0.3739], ["Te", "2a", 0, 0.4173, 0.8729]], "relaxed_in": "r²SCAN+rVV10", "starting_structure": "a calculated one from the Alexandria database"}, "values": {"infrared_active_lines": 17, "strongest_line_cm-1": 117, "its_intensity_km_per_mol": 111, "total_intensity_km_per_mol": 525, "highest_polar_longitudinal_frequency_cm-1": 157, "lines": [{"frequency_cm-1": 13, "symmetry": "A2", "relative_intensity": null, "raman_active": true, "kinetic_energy": "Hg 76%, Te 24%"}, {"frequency_cm-1": 19, "symmetry": "A1 (∥ c)", "relative_intensity": 0, "raman_active": true, "kinetic_energy": "Hg 46%, Te 35%, Cd 19%"}, {"frequency_cm-1": 20, "symmetry": "B1 (∥ a)", "relative_intensity": 0, "raman_active": true, "kinetic_energy": "Te 39%, Hg 32%, Cd 29%"}, {"frequency_cm-1": 27, "symmetry": "A2", "relative_intensity": null, "raman_active": true, "kinetic_energy": "Cd 56%, Te 44%"}, {"frequency_cm-1": 31, "symmetry": "B2 (∥ b)", "relative_intensity": 1, "raman_active": true, "kinetic_energy": "Hg 52%, Cd 25%, Te 23%"}, {"frequency_cm-1": 35, "symmetry": "A1 (∥ c)", "relative_intensity": 3, "raman_active": true, "kinetic_energy": "Hg 35%, Te 33%, Cd 32%"}, {"frequency_cm-1": 84, "symmetry": "A1 (∥ c)", "relative_intensity": 0, "raman_active": true, "kinetic_energy": "Hg 38%, Te 32%, Cd 30%"}, {"frequency_cm-1": 88, "symmetry": "B2 (∥ b)", "relative_intensity": 5, "raman_active": true, "kinetic_energy": "Hg 71%, Cd 16%"}, {"frequency_cm-1": 103, "symmetry": "B2 (∥ b)", "relative_intensity": 19, "raman_active": true, "kinetic_energy": "Cd 45%, Te 28%, Hg 27%"}, {"frequency_cm-1": 116, "symmetry": "B1 (∥ a)", "relative_intensity": 99, "raman_active": true, "kinetic_energy": "Te 66%, Hg 33%", "motion": "stretches Hg–Te"}, {"frequency_cm-1": 117, "symmetry": "A1 (∥ c)", "relative_intensity": 100, "raman_active": true, "kinetic_energy": "Te 67%, Hg 27%", "motion": "stretches Hg–Te"}, {"frequency_cm-1": 123, "symmetry": "A1 (∥ c)", "relative_intensity": 24, "raman_active": true, "kinetic_energy": "Te 75%, Hg 17%", "motion": "stretches Hg–Te"}, {"frequency_cm-1": 124, "symmetry": "A2", "relative_intensity": null, "raman_active": true, "kinetic_energy": "Te 73%, Hg 24%", "motion": "stretches Hg–Te"}, {"frequency_cm-1": 124, "symmetry": "B2 (∥ b)", "relative_intensity": 19, "raman_active": true, "kinetic_energy": "Te 92%", "motion": "stretches Hg–Te"}, {"frequency_cm-1": 131, "symmetry": "B2 (∥ b)", "relative_intensity": 93, "raman_active": true, "kinetic_energy": "Te 54%, Cd 41%", "motion": "stretches Cd–Te"}, {"frequency_cm-1": 142, "symmetry": "B2 (∥ b)", "relative_intensity": 8, "raman_active": true, "kinetic_energy": "Te 79%", "motion": "stretches Hg–Te and Cd–Te"}, {"frequency_cm-1": 142, "symmetry": "A1 (∥ c)", "relative_intensity": 3, "raman_active": true, "kinetic_energy": "Te 53%, Cd 47%", "motion": "stretches Cd–Te"}, {"frequency_cm-1": 145, "symmetry": "B1 (∥ a)", "relative_intensity": 52, "raman_active": true, "kinetic_energy": "Te 51%, Cd 49%", "motion": "stretches Cd–Te"}, {"frequency_cm-1": 146, "symmetry": "A2", "relative_intensity": null, "raman_active": true, "kinetic_energy": "Te 59%, Cd 41%", "motion": "stretches Cd–Te"}, {"frequency_cm-1": 147, "symmetry": "A1 (∥ c)", "relative_intensity": 39, "raman_active": true, "kinetic_energy": "Te 59%, Cd 40%", "motion": "stretches Cd–Te"}, {"frequency_cm-1": 153, "symmetry": "B2 (∥ b)", "relative_intensity": 5, "raman_active": true, "kinetic_energy": "Te 67%, Cd 32%", "motion": "stretches Cd–Te"}]}, "ground_state": {"method": "r²SCAN+rVV10", "program": "dft", "energy_above_hull_meV_per_atom": 9, "magnetic_order": "none"}, "notes_on_the_results": {"notes": ["The second strongest line, at 116 cm⁻¹, is 99% as strong as the strongest, so a small error could make them change places.", "The Born charges, as means over directions and each element's atoms, are 2.76 for Hg, 2.22 for Cd and −2.49 for Te.", "The lowest vibration at Γ, at 13 cm⁻¹, is too near zero to tell whether the crystal would distort.", "Spin–orbit coupling more than halves the gap in r²SCAN+rVV10, so these values, which leave it out, may be far off.", "The remaining notes are on the crystal's structure and ground state.", "In r²SCAN+rVV10, a gap as narrow as this crystal's is often half the real one, or less."]}, "run_times": {"this_property": ["r²SCAN+rVV10 finite-difference Γ-point phonons with their ground state (8 atoms, 144 k-points): 94 s on 16 vCPUs (AMD EPYC).", "r²SCAN DFPT permittivity and Born charges with their ground state (8 atoms, 144 k-points, further k-points of its own for the field's response): 83 s on 16 vCPUs (AMD EPYC).", "Together these used 47 vCPU-minutes."]}}